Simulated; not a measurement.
{"formula": "KAuAmSe3", "space_group": "Cmcm", "property": "magnetic ground state among collinear orders", "method": {"name": "r²SCAN+rVV10", "program": "dft", "known_error": "On compounds of Ce, Yb and the actinides in our tests, it told rightly whether a magnet has a net moment or is an antiferromagnet in 29 of 41, and gave moments to 30 of 43 that have no magnetic order."}, "notes": ["The moments are spins alone, and a site's is that within a sphere whose radius is about 0.4 of its atom's shortest bond.", "A label such as Se1 counts that element's sites, in the structure's order.", "The values with spin–orbit coupling rest on a further run, with no atom moved and the spins started along c. All the others leave it out.", "Nearly all the compounds of Am from which the hull is built are copies of like elements' compounds, so a missing competing phase is likelier than usual.", "A partly filled 5f shell has several states in r²SCAN, and a calculation can end in one that is up to 0.1 eV per atom above the lowest, with another gap and another ranking of the magnetic orders. In our tests against measurement, r²SCAN bound trivalent americium too weakly, by about 0.8 eV for each Am atom, and tetravalent by 0.4. So it can make americium divalent where it really isn't.", "The moments on americium are the spins alone, without the orbital moment. In trivalent americium, the usual kind, the orbital moment cancels the spin, so americium may really have no moment.", "r²SCAN puts the filled 5f levels of americium too high and the empty ones too low, which can close a gap.", "r²SCAN+rVV10 can give a metal moments that are too large, or that the real one lacks, and can choose the wrong order."], "caution": "Some of these results are doubtful; see the notes after them.", "structure": {"cell": {"a": 4.175, "b": 14.359, "c": 10.705}, "sites": [["K", "4c", 0, 0.2513, 0.25], ["Au", "4c", 0, 0.5469, 0.25], ["Am", "4a", 0, 0, 0], ["Se", "4c", 0, 0.929, 0.25], ["Se", "8f", 0, 0.3656, 0.5452]], "relaxed_in": "r²SCAN+rVV10", "starting_structure": "a guess, made by putting other elements into a known structure and scaling its cell"}, "values": {"magnetic_order": "antiferromagnetic", "kind_of_order_is_decided_in_this_method": true, "net_moment_μB_per_formula_unit": 0.0, "site_moments_μB": {"Au": [0.16, -0.16], "Am": [5.81, -5.81], "Se1": [0.21, -0.21], "Se2": [0.2, -0.2]}, "with_spin_orbit": {"sizes_of_spin_moments_μB": {"Au": 0.15, "Am": 5.56, "Se": 0.18}}, "without_it_on_the_same_k_points": {"sizes_of_spin_moments_μB": {"Au": 0.16, "Am": 5.81, "Se": 0.21}}, "list_of_orders": [{"order": "the ground state's order (spins opposed in none of the Am–Am pairs at 4.17 Å, none at 5.35 Å and all at 7.48 Å)", "energy_meV_per_magnetic_atom": -7.1}, {"order": "parallel spins", "energy_meV_per_magnetic_atom": 0}, {"order": "spins opposed in none of the Am–Am pairs at 4.17 Å, half at 5.35 Å and all at 7.48 Å", "energy_meV_per_magnetic_atom": 28}, {"order": "spins opposed in half of the Am–Am pairs at 4.17 Å, none at 5.35 Å and 3/4 at 7.48 Å", "energy_meV_per_magnetic_atom": 28}, {"order": "spins opposed in all of the Am–Am pairs at 4.17 Å, none at 5.35 Å and half at 7.48 Å", "energy_meV_per_magnetic_atom": 66}]}, "ground_state": {"method": "r²SCAN+rVV10", "program": "dft", "energy_above_hull_meV_per_atom": 54}, "notes_on_the_results": {"notes": ["By their coarse meshes of k-points, the list's energies can be several meV off.", "Spins are parallel out to 6.79 Å, and opposed in all of the Am–Am pairs at 7.48 Å and in none at 8.35 Å. The spins form alternating (010) layers, 7.2 Å apart.", "This is the lowest state found from 15 collinear starts. The list's distances and energies, per Am, are from rougher runs with fewer k-points, on the structure relaxed from parallel spins. With the full k-points, and relaxed only where that promised a gain, this state lies 7.2 meV per Am below parallel spins. Relaxing this order promised next to no gain, so its structure is the one to which the parallel start relaxed. The list leaves out further states, from +29 up."]}}